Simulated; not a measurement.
{"formula": "Ag2Ga3", "space_group": "C2/c", "property": "plasma frequency and Fermi velocity", "method": {"name": "r²SCAN", "program": "The DFT code and BoltzTraP2 26.3.1", "known_error": "In our tests on 28 metals, its plasma frequencies missed the measured ones by 13% in the median and were mostly too high, most of all in the magnets Fe and FeSn, at 1.7 and 2.6 times the measured."}, "notes": ["BoltzTraP2 interpolated the bands from 6161 irreducible k-points. The sums over the Fermi surface are at 300 K, without spin–orbit coupling. The plasma frequency is Drude's, unscreened. All electrons are taken to have one mean free path λ, which isn't calculated. Correlations that make electrons heavier are left out."], "values": {"plasma_frequency_eV": 5.55, "rms_fermi_velocity_1e5_m_per_s": 8.52, "resistivity_times_mean_free_path_1e-16_ohm_m2": 14.4, "lowest_plasma_frequency_eV": 5.21, "highest_plasma_frequency_eV": 6.06, "resistivity_times_mean_free_path_along_best_axis_1e-16_ohm_m2": 12.6, "resistivity_times_mean_free_path_along_worst_axis_1e-16_ohm_m2": 15.6}, "structure": {"cell": {"a": 12.377, "b": 4.665, "c": 7.987, "beta": 127.03}, "sites": [["Ag", "8f", 0.0601, 0.2381, 0.1354], ["Ga", "4e", 0, 0.7157, 0.25], ["Ga", "8f", 0.2236, 0.0006, 0.0531]], "relaxed_in": "r²SCAN", "starting_structure": "a calculated one from the Alexandria database"}, "ground_state": {"method": "r²SCAN", "program": "dft", "energy_above_hull_meV_per_atom": 89, "magnetic_order": "none"}, "notes_on_the_results": {"notes": ["The plasma frequency is 6.06 eV along a, 5.34 normal to the ab plane and 5.21 along b, with a root mean square of 5.55. On their own k-mesh, these sums have 0.30 states per eV and atom at the Fermi level.", "The resistivity times λ is 12.6 × 10⁻¹⁶ Ω m² along a, 15.5 along b and 15.6 normal to the ab plane, with a harmonic mean of 14.4."]}, "run_times": {"this_property": ["r²SCAN single point with band energies, 14 runs (10 atoms, 240 k-points): from 12 s (bands at 320 k-points) to 44 s (bands at 825 k-points) on 16 vCPUs, summing to 6.3 min.", "BoltzTraP2, band interpolation and Boltzmann transport, 4 runs (10 atoms, 6 bands): from 10 s (300 irreducible k-points) to 43 s (2,318 irreducible k-points) on 4 vCPUs (AMD EPYC), summing to 82 s.", "BoltzTraP2, band interpolation and Boltzmann transport (10 atoms, 6 bands, 6,161 irreducible k-points): 1.8 min on 32 vCPUs (AMD EPYC).", "Together these used 2.7 vCPU-hours."]}}